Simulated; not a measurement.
{"formula": "MgHg3Te4", "space_group": "P-43m", "property": "band gap under pressure", "method": {"name": "r²SCAN+rVV10, from cells of slightly less and more volume with the shape and atoms relaxed, at 0 K", "program": "dft", "known_error": "In our tests of r²SCAN on nine mostly stiff crystals without moments, the gap's dE/d ln V was on average 1.0 eV from the measured one and its dE/dP 7 meV per GPa, though a soft crystal's error per GPa can be many times that."}, "notes": ["The remaining notes are on the crystal's structure and ground state.", "The ground state's two gaps alone don't show whether spin–orbit coupling has inverted the bands.", "With spin–orbit coupling a gap in r²SCAN+rVV10 is usually too narrow, unless the bands are inverted, so it needn't be nearer the real one than the gap without."], "caution": "Some of these results are doubtful; see the notes after them.", "values": {"gap_slope_with_pressure_meV_per_GPa": 73.8, "gap_slope_with_log_volume_eV": -3.09, "least_direct_gap_slope_with_log_volume_eV": -3.09, "hydrostatic_bulk_modulus_GPa": 41.8}, "structure": {"cell": {"a": 6.504}, "sites": [["Mg", "1a", 0, 0, 0], ["Hg", "3c", 0, 0.5, 0.5], ["Te", "4e", 0.2473, 0.2473, 0.2473]], "relaxed_in": "r²SCAN+rVV10", "starting_structure": "a calculated one, made by putting other elements into a structure from the Materials Project or the Crystallography Open Database and relaxing it with the learned potential PET-OMat"}, "ground_state": {"method": "r²SCAN+rVV10", "program": "dft", "energy_above_hull_meV_per_atom": 13, "band_gap_eV": 0.37, "band_gap_with_spin_orbit_eV": 0.13, "magnetic_order": "none"}, "notes_on_the_results": {"notes": ["With 1% less and more volume (steps of 0.01 in ln V), and the shape and atoms relaxed, the pressure changes by +0.43 and −0.41 GPa, which is a bulk modulus of 41.8 GPa.", "The r²SCAN+rVV10 gap changes by +31 meV when squeezed and by −31 meV when stretched, so dE/d ln V is −3.09 eV and dE/dP is 73.8 meV per GPa.", "The gap stays direct, so the least direct gap has nearly the same slope.", "Spin–orbit coupling more than halves the gap in r²SCAN+rVV10, so these values, which leave it out, may be far off.", "The remaining notes are on the crystal's structure and ground state.", "In r²SCAN+rVV10, a gap as narrow as this crystal's is often half the real one, or less."]}, "run_times": {"this_property": ["r²SCAN+rVV10 relaxation in a fixed cell, 3 runs (8 atoms, 128 k-points): from 21 s (1 step) to 51 s (3 steps) on 4 vCPUs (AMD EPYC), summing to 1.9 min.", "r²SCAN+rVV10 single point with band energies, 3 runs (8 atoms, 5×5×5 k-mesh, bands at 26 k-points): 19 to 20 s each on 4 vCPUs (AMD EPYC), summing to 59 s.", "Together these used 12 vCPU-minutes."]}}